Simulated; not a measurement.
{"formula": "La2Ni4Al5", "space_group": "Fmmm", "property": "electric field gradients and quadrupole couplings", "method": {"name": "r²SCAN", "program": "our DFT code", "known_error": "In our tests on 74 crystals, 83 quadrupole couplings of various elements lay typically 10% from the measured ones, and within 25% four times in five, though small ones can be far off."}, "notes": ["The gradients are for atoms at rest. Vzz is the tensor's principal value of largest size. A coupling is the size of eQVzz/h, for the isotope's tabulated quadrupole moment Q (Stone, IAEA, INDC(NDS)-0833, 2021). A site's number counts its element's sites in the structure's order.", "The gradient at Ni is less sure than the known error says. In our repeats of gradients over 0.3 × 10²¹ V/m² that passed our other checks, our DFT code's and VASP's sizes differed by over a quarter at 17 of 48 sites of Ni and 12 of 44 of Ir, against 4% of all others."], "caution": "Some of these results are doubtful; see the notes after them.", "structure": {"cell": {"a": 5.361, "b": 9.505, "c": 15.101}, "sites": [["La", "8i", 0, 0, 0.3629], ["Ni", "16m", 0, 0.1544, 0.1304], ["Al", "4a", 0, 0, 0], ["Al", "8e", 0.25, 0.25, 0], ["Al", "8f", 0.25, 0.25, 0.25]], "relaxed_in": "r²SCAN", "starting_structure": "a calculated one from the Alexandria database"}, "values": {"sites": {"La": {"Vzz_1e21_V_per_m2": 9.43, "asymmetry": 0.18, "isotope": "139La", "quadrupole_coupling_size_MHz": 47.0, "highest_NQR_line_MHz": 10.0}, "Ni": {"Vzz_1e21_V_per_m2": -1.16, "asymmetry": 0.04, "isotope": "61Ni", "quadrupole_coupling_size_MHz": 4.54, "highest_NQR_line_MHz": 2.27}, "Al1": {"Vzz_1e21_V_per_m2": -2.88, "asymmetry": 0.42, "Vzz_axis": "along c", "isotope": "27Al", "quadrupole_coupling_size_MHz": 10.2, "highest_NQR_line_MHz": 2.97}, "Al2": {"Vzz_1e21_V_per_m2": -1.22, "asymmetry": 0.74, "Vzz_axis": "along c", "isotope": "27Al", "quadrupole_coupling_size_MHz": 4.34, "highest_NQR_line_MHz": 1.2}, "Al3": {"Vzz_1e21_V_per_m2": 2.12, "asymmetry": 0.77, "Vzz_axis": "along b", "isotope": "27Al", "quadrupole_coupling_size_MHz": 7.53, "highest_NQR_line_MHz": 2.07}}}, "ground_state": {"method": "r²SCAN", "program": "our DFT code", "energy_above_hull_meV_per_atom": 97, "magnetic_order": "none"}, "notes_on_the_results": {"notes": ["By Löwdin's projections, Al1's p orbital along the axis of Vzz holds 0.98 electrons, and the two across it 0.76 each on average; Al2's p orbital along the axis of Vzz holds 0.89 electrons, and the two across it 0.75 each on average; Al3's p orbital along the axis of Vzz holds 0.75 electrons, and the two across it 0.81 each on average. These counts move charge from anions to cations, so they compare only between sites with like neighbours, and to about 0.03 electron. In our tests such counts followed large changes of a gradient, but not always those of about 10%.", "At La and Ni, a coarser mesh of k-points may change the gradient by up to a quarter, or by 0.04 × 10²¹ V/m² where it is small."]}, "run_times": {"this_property": ["Our DFT code, r²SCAN single point with electric field gradients (11 atoms, 1,029 k-points): 16 s on 16 vCPUs (AMD EPYC).", "Our DFT code, r²SCAN single point with electric field gradients (11 atoms, 480 k-points): 26 s on 4 vCPUs (AMD EPYC).", "Our DFT code, r²SCAN single point (11 atoms, 480 k-points): 30 s on 4 vCPUs (AMD EPYC).", "Together these used 8.0 vCPU-minutes."]}}